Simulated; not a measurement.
{"formula": "Y2NCl3", "space_group": "C2/m", "property": "lattice thermal conductivity", "of": {"temperature_K": 600}, "method": {"name": "the phonons' Boltzmann equation with three-phonon, four-phonon and isotope scattering, and wave-like tunnelling between branches, on forces from r²SCAN", "program": "The DFT code, phono3py 4.13 and FourPhonon 1.3, with our own scripts for the force constants", "known_error": "In our test of r²SCAN near 300 K on 44 crystals that are bonded in three dimensions, it lay typically 13% above single crystals' measured values and 50% above polycrystals', and one in ten was off by a factor of 2."}, "notes": ["The conductivity is a mean over directions, for the perfect lattice as it is at 0 K, whether or not that survives to this temperature.", "The force constants were fitted to the forces in 118 randomly displaced supercells, with Born charges found by perturbation theory with r²SCAN.", "The strongest bonds set the cubic forces' share, which says little of a loosely held atom.", "The carriers' medians are weighted by the heat that each mode carries, and that of the free path needn't be the product of the other two. These medians follow whichever modes still carry the heat, so more scattering can raise them.", "The carriers' speed along a direction is only its part that way, and the figures that name no direction are of the mean.", "Branches are counted from the lowest at each wavevector.", "The phonons' mesh has 510 wavevectors, and a listed mode's share of the heat is that of all its equivalent wavevectors together. The modes nearest Γ also stand for the longer waves that the mesh misses, so their shares, and those of the lowest frequencies, depend on the mesh.", "Tunnelling between branches is in the conductivity, and is left out of the shares of the heat and of the medians.", "An element's sites are numbered in the order in which the structure lists them.", "Wavevectors q are in the reciprocal axes of the conventional cell.", "The remaining notes are on the crystal's structure and ground state.", "The gap of a halide in r²SCAN is typically 25 to 35% too narrow, by our tests."], "caution": "The crystal's structure or ground state is in some doubt; see the notes after the results.", "structure": {"cell": {"a": 15.833, "b": 3.828, "c": 10.555, "beta": 120.33}, "sites": [["Y", "4i", 0.0872, 0, 0.454], ["Y", "4i", 0.3634, 0, 0.2075], ["N", "4i", 0.0761, 0, 0.6567], ["Cl", "4i", 0.1637, 0, 0.0131], ["Cl", "4i", 0.2743, 0, 0.3852], ["Cl", "4i", 0.4497, 0, 0.7532]], "relaxed_in": "r²SCAN", "starting_structure": "a measured one from the Crystallography Open Database"}, "values": {"conductivity_W_per_m_K": 2.1, "conductivity_by_axis_W_per_m_K": {"a": 0.69, "b": 3.6, "c": 1.2}, "principal_conductivities_W_per_m_K": [0.55, 2.0, 3.6], "isotopically_pure_conductivity_W_per_m_K": 2.1, "conductivity_in_100_nm_grains_W_per_m_K": 1.7, "conductivity_by_axis_within_one_100_nm_grain_W_per_m_K": {"a": 0.59, "b": 3.1, "c": 0.98}, "frequency_below_which_heat_is_carried_in_100_nm_grains_cm-1": {"50%": 63, "90%": 212}, "percent_of_heat_by_the_lowest_three_branches_in_100_nm_grains": 62, "lattice_thermal_diffusivity_mm2_per_s": 1.2, "isochoric_heat_capacity_MJ_per_m3_K": 1.74, "heat_carriers": {"median_free_path_nm": 10, "median_speed_km_per_s": 2.4, "median_lifetime_ps": 4.0, "percent_of_heat_capacity_that_carries_half_the_heat": 1.8}, "heat_carriers_along_the_best_direction": {"median_speed_km_per_s": 2.2, "median_lifetime_ps": 3.2, "percent_of_heat_capacity_that_carries_half_the_heat": 2.1}, "heat_carriers_along_the_worst_direction": {"median_speed_km_per_s": 1.2, "median_lifetime_ps": 7.0, "percent_of_heat_capacity_that_carries_half_the_heat": 0.37}, "frequency_below_which_heat_is_carried_cm-1": {"50%": 54, "90%": 176}, "percent_of_heat_by_frequency_cm-1": {"0 to 50": 47, "50 to 100": 29, "100 to 150": 11, "150 to 200": 4, "200 to 250": 2, "250 to 300": 1, "300 to 350": 0, "350 to 400": 0, "400 to 450": 2, "over 450": 4}, "percent_of_heat_by_branch": {"1": 17, "2": 26, "3": 23, "4": 7, "5": 3, "6": 3, "7 to 36": 19}, "modes_that_carry_the_most_heat": [{"branch": 2, "at": "q = (0, 1/17, 1/5)", "equivalent_wavevectors": 4, "frequency_cm-1": 28, "speed_km_per_s": 3.7, "lifetime_ps": 18, "percent_of_heat": 2.7}, {"branch": 3, "at": "q = (0, 1/17, 0)", "equivalent_wavevectors": 2, "frequency_cm-1": 27, "speed_km_per_s": 5.2, "lifetime_ps": 21, "percent_of_heat": 2.4}, {"branch": 3, "at": "q = (0, 0, 1/5)", "equivalent_wavevectors": 2, "frequency_cm-1": 38, "speed_km_per_s": 5.1, "lifetime_ps": 13, "percent_of_heat": 2.4}, {"branch": 3, "at": "q = (1/3, 1/17, −1/5)", "equivalent_wavevectors": 4, "frequency_cm-1": 34, "speed_km_per_s": 4.3, "lifetime_ps": 9.2, "percent_of_heat": 1.9}, {"branch": 3, "at": "q = (1/3, 0, 0)", "equivalent_wavevectors": 2, "frequency_cm-1": 35, "speed_km_per_s": 4.9, "lifetime_ps": 11, "percent_of_heat": 1.8}, {"branch": 3, "at": "q = (0, 1/17, 1/5)", "equivalent_wavevectors": 4, "frequency_cm-1": 41, "speed_km_per_s": 4.5, "lifetime_ps": 8.0, "percent_of_heat": 1.8}, {"branch": 2, "at": "q = (1/3, 1/17, 0)", "equivalent_wavevectors": 4, "frequency_cm-1": 29, "speed_km_per_s": 3.1, "lifetime_ps": 15, "percent_of_heat": 1.6}, {"branch": 3, "at": "q = (1/3, 1/17, 0)", "equivalent_wavevectors": 4, "frequency_cm-1": 41, "speed_km_per_s": 4.2, "lifetime_ps": 7.0, "percent_of_heat": 1.4}], "heat_capacity_weighted_anharmonic_linewidth_percent_of_frequency": 4.0, "cubic_forces_at_classical_thermal_displacements_percent_of_harmonic": 23, "four_phonon_percent_of_heat_carrying_phonons_scattering": 11, "tunnelling_percent_of_conductivity": 12}, "ground_state": {"method": "r²SCAN", "program": "dft", "energy_above_hull_meV_per_atom": 0, "magnetic_order": "none"}, "notes_on_the_results": {"notes": ["The direction of the lowest principal value lies 18° from a.", "The conductivity would be 13% higher without four-phonon scattering, and 3% lower in the relaxation-time approximation.", "Our own correction for the longest sound waves, which phono3py's mesh samples poorly, gives 9% of the conductivity.", "The grains' walls are taken to scatter every phonon. The conductivity in grains includes 0.25 W/(m K) of tunnelling, which was calculated again with the walls' scattering added to the modes' widths. The values by axis within one grain include tunnelling.", "Tunnelling isn't calculated again for the mean values without four-phonon scattering and with one isotope of each element, but is held at 0.25 W/(m K).", "By the fitted force constants, the lowest optical mode at Γ is 80 cm⁻¹, with 74% of its kinetic energy on Y (54% on Y2 and 19% on Y1) and 24% on Cl (16% on Cl3); and the lowest mode of the waves that double the cell, at q = (0, 0, 1/2), is 28 cm⁻¹, moving the atoms mostly along b, with 63% of its kinetic energy on Y (36% on Y1 and 27% on Y2) and 32% on Cl (16% on Cl2 and 14% on Cl3). Under 40 cm⁻¹ the fit can be off by tens of cm⁻¹, and can hide a weak instability. A mode can be low because its atoms are heavy, so these shares needn't show which atom is held most loosely.", "A separate calculation of its harmonic spectrum, by frozen waves, found no imaginary mode at its own wavevectors.", "The remaining notes are on the crystal's structure and ground state.", "Its volume ends 5% larger than in the measured structure from which it began, which is beyond the usual error."]}, "run_times": {"this_property": ["Drawing of randomly displaced supercells: 2 s on 4 vCPUs (AMD EPYC).", "r²SCAN single point, 62 runs: from 6 s (60 atoms, 4 k-points) to 17 s (60 atoms, 8 k-points) on 16 vCPUs (AMD EPYC), summing to 10 min.", "r²SCAN single point, 60 runs: from 15 s (60 atoms, 2 k-points) to 44 s (36 atoms, 8 k-points) on 4 vCPUs, summing to 21 min.", "r²SCAN DFPT permittivity and Born charges with their ground state (12 atoms, 60 k-points, further k-points of its own for the field's response): 10 s on 16 vCPUs (AMD EPYC).", "phono3py and FourPhonon, phonon Boltzmann transport with three-phonon scattering and randomly sampled four-phonon processes, after a fit of force constants to given forces (12 atoms, 510 three-phonon q-points): 4.7 min on 16 vCPUs (AMD EPYC).", "Together these used 5.5 vCPU-hours."]}}